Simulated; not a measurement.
{"formula": "ZrFeCoSi2", "space_group": "I-4m2", "property": "Mössbauer parameters", "of": {"nucleus": "57Fe"}, "method": {"name": "r²SCAN", "program": "dft", "known_error": "In our tests its isomer shifts missed 37 measured ones by 0.07 mm/s on average, and its splittings were typically a quarter off, but far more in FeSi, FeP and FeSe and where d orbitals are nearly degenerate."}, "notes": ["The parameters are for atoms at rest. Velocities are for the γ ray of 14.41 keV. The splitting has the sign of eQVzz, for the excited level's tabulated quadrupole moment Q of +160 mb (Stone, IAEA, INDC(NDS)-0833, 2021).", "The isomer shift is against α-iron, at room temperature, from the density at the nucleus by a straight line that is fitted to the measured shifts of 37 sites.", "The remaining notes are on the crystal's structure and ground state.", "r²SCAN puts the magnetic metals Cr, Fe and Co too low in energy beside many of their compounds, so one that has been made can seem unstable, most of all where that element is among its competing phases."], "structure": {"cell": {"a": 3.784, "c": 9.377}, "sites": [["Zr", "2a", 0, 0, 0], ["Fe", "2c", 0, 0.5, 0.25], ["Co", "2d", 0, 0.5, 0.75], ["Si", "4e", 0, 0, 0.3731]], "relaxed_in": "r²SCAN", "starting_structure": "a calculated one from the Open Quantum Materials Database"}, "values": {"sites": {"Fe": {"isomer_shift_mm_per_s": 0.07, "quadrupole_splitting_mm_per_s": 0.12, "Vzz_1e21_V_per_m2": 0.73, "asymmetry": 0, "Vzz_axis": "along c"}}}, "ground_state": {"method": "r²SCAN", "program": "dft", "energy_above_hull_meV_per_atom": 27, "magnetic_order": "none"}, "notes_on_the_results": {"notes": ["By Löwdin's projections, Fe's d orbitals hold 7.14 electrons, and dxy + dx²−y² − (dxz + dyz)/2 − dz² is −0.05, with z along the axis of Vzz. These counts move charge from anions to cations, so they compare only between sites with like neighbours, and to about 0.03 electron. A positive imbalance makes Vzz more positive, but uneven p orbitals, which aren't counted, often outweigh it."]}, "run_times": {"this_property": ["r²SCAN single point with electric field gradients, 2 runs (5 atoms): 24 s (3,087 k-points) and 54 s (6,561 k-points) on 4 vCPUs (AMD EPYC).", "r²SCAN single point (5 atoms, 1,568 k-points): 23 s on 4 vCPUs (AMD EPYC).", "Together these used 6.7 vCPU-minutes."]}}